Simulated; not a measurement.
{"series": "Knocking Hf, kicked with all its shared ligands, off a rearranged form of bare monoclinic HfO₂(001), along the normal, after a modification (O replaced by 2 Cl)", "what_changes": "the coverage, and with it the site", "about": "These values are gathered from the members' own records, and the series may have further members that aren't given here. A pair of members is compared in the methods that have both. The methods disagree on it if two put it in opposite orders, each by more than any stated margin, and it's otherwise too close to tell if one is within that margin. Signs are counted likewise. A percentage is null where the mean size is within the margin. Agreement between methods doesn't show that they're right.", "quantities": [{"quantity": "the least kick that takes it off, in eV", "methods_and_checks": ["Molecular dynamics in r²SCAN in VASP, on few k-points, with each threshold found to within 3%. Where surfaces are compared, each has one site, chosen for its few bonds to the host, and beside a foreign atom if any is. It needn't be the easiest site. A group's atoms all get the same velocity, and the threshold for a recoil of just one of them could be quite different. A sample was searched again in other functionals. Three thresholds in r²SCAN were checked against electron-beam damage. A threshold's largest part is the energy to free an atom, which was checked by 24 elements' cohesive energies, without zero-point or spin–orbit terms. In r²SCAN those are a mean of 0.36 eV (6%) off, and the differences between elements 0.51 eV (25%), of which 94% have the right sign. The three thresholds meet the marks that were set beforehand, and those differences miss theirs, of 20%. Neither check has a surface of this sort, so it's unchecked."], "members": [{"member": "3 in the cell, or 2.8 per nm²: HfCl₂ from atom 86, with 5 bonds to Hf and O", "note": "HfCl₂O leaves. After a weaker kick it comes back while moving fast sideways, and might then bounce off. Its own record lists doubts.", "r²SCAN": 11.2}, {"member": "6 in the cell, or 5.7 per nm²: HfCl₄ from atom 85, with 3 bonds to Hf and O", "note": "Its own record lists doubts.", "r²SCAN": 3.38}]}, {"quantity": "the frozen removal energy, in eV", "methods_and_checks": ["In VASP, on few k-points. The energy to take the kicked atoms far away with every atom frozen, theirs and the slab's, as single points on the r²SCAN structure. The slab and the free atoms are each neutral, and each the lowest that a few starting spins led to. The other methods start from r²SCAN's electronic states, and only rVV10 has long-range dispersion. Nothing relaxes, so it's more than a desorption energy. It can't be measured."], "members": [{"member": "3 in the cell, or 2.8 per nm²: HfCl₂ from atom 86, with 5 bonds to Hf and O", "note": "Its own record lists doubts.", "r²SCAN": 14.94, "r²SCAN+rVV10": 15.46, "PBEsol": 15.08, "RPBE": 12.82, "HSE06": 14.7}, {"member": "6 in the cell, or 5.7 per nm²: HfCl₄ from atom 85, with 3 bonds to Hf and O", "note": "Its own record lists doubts.", "r²SCAN": 4.13, "r²SCAN+rVV10": 4.81, "PBEsol": 3.91, "RPBE": 2.4, "HSE06": 3.76}], "agreement": {"margin": 0.1, "all methods": {"on_each_member's_sign": {"agree": 2, "disagree": 0}, "on_each_pair's_order": {"agree": 1, "disagree": 0}}, "r²SCAN+rVV10 against r²SCAN": {"on_each_member's_sign": {"agree": 2, "disagree": 0}, "on_each_pair's_order": {"agree": 1, "disagree": 0}, "mean_difference": 0.6, "mean_absolute_difference_as_percent_of_the_mean_size": 6.3, "mean_absolute_difference_in_changes_between_members_as_percent_of_their_mean_size": 1.5}, "PBEsol against r²SCAN": {"on_each_member's_sign": {"agree": 2, "disagree": 0}, "on_each_pair's_order": {"agree": 1, "disagree": 0}, "mean_difference": -0.04, "mean_absolute_difference_as_percent_of_the_mean_size": 1.9, "mean_absolute_difference_in_changes_between_members_as_percent_of_their_mean_size": 3.3}, "RPBE against r²SCAN": {"on_each_member's_sign": {"agree": 2, "disagree": 0}, "on_each_pair's_order": {"agree": 1, "disagree": 0}, "mean_difference": -1.92, "mean_absolute_difference_as_percent_of_the_mean_size": 20.2, "mean_absolute_difference_in_changes_between_members_as_percent_of_their_mean_size": 3.6}, "HSE06 against r²SCAN": {"on_each_member's_sign": {"agree": 2, "disagree": 0}, "on_each_pair's_order": {"agree": 1, "disagree": 0}, "mean_difference": -0.305, "mean_absolute_difference_as_percent_of_the_mean_size": 3.2, "mean_absolute_difference_in_changes_between_members_as_percent_of_their_mean_size": 1.2}}}]}